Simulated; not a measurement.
{"formula": "BaLaCl4", "space_group": "C2/c", "property": "band gap", "method": {"name": "HSE06, without phonons or spin–orbit coupling", "program": "dft", "known_error": "In our tests HSE06 closed several narrow gaps, of up to 0.3 eV, and an optical one of 0.75 eV. A zero can also be false where the real crystal has a lower symmetry."}, "notes": ["The calculation keeps the crystal's symmetry, so it could miss a gap that needs orbitals or charges to order, or atoms to pair."], "caution": "The crystal's structure or ground state is in some doubt; see the notes after the results.", "values": {"band_gap_eV": 0.0}, "structure": {"cell": {"a": 9.337, "b": 13.278, "c": 6.838, "beta": 123.4}, "sites": [["Ba", "4e", 0, 0.1367, 0.25], ["La", "4e", 0, 0.5044, 0.25], ["Cl", "8f", 0.1139, 0.3266, 0.5762], ["Cl", "8f", 0.2032, 0.0604, 0.7714]], "relaxed_in": "r²SCAN+rVV10", "starting_structure": "a calculated one from the Open Quantum Materials Database"}, "ground_state": {"method": "r²SCAN+rVV10", "program": "dft", "energy_above_hull_meV_per_atom": 24, "band_gap_eV": 0.0, "magnetic_order": "none"}, "notes_on_the_results": {"notes": ["The valence and conduction bands overlap, by at least 0.07 eV.", "The remaining notes are on the crystal's structure and ground state.", "The ground state's bands, in r²SCAN+rVV10, touch or overlap only slightly, and that functional can close a real gap."]}, "run_times": {"this_property": ["HSE06 single point with band energies (12 atoms, 40 k-points, bands at 6 k-points): 33 s on 16 vCPUs (Intel Xeon)."]}}